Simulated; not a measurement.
{"formula": "Zn2NiTa2O8", "space_group": "C2/c", "property": "band gap", "method": {"name": "HSE06, without phonons or spin–orbit coupling, but for the values that name the coupling", "program": "dft", "known_error": "In our tests on 44 magnetic insulators of 3d metals, HSE06 missed the measured gap, mostly an edge of absorption, by 0.7 eV on average, and was usually too wide."}, "notes": ["The least direct gap is taken within one spin.", "HSE06's band edges were sought on its k-mesh, at points where the ground state's bands lie at or near their edges, and where its own levels pointed to a narrower gap. So a place that symmetry doesn't fix is usually taken from those bands, and is only rough.", "Excitations within a partly filled d shell can absorb light far below this gap.", "That is with the moments along c, and is only an estimate, since a magnet's band edges may be other states in the two methods.", "Coordinates of k are in the reciprocal axes of the conventional cell.", "The remaining notes are on the crystal's structure and ground state.", "r²SCAN+U can choose the wrong magnetic order, or give one to a crystal that really has none."], "caution": "The crystal's structure or ground state is in some doubt; see the notes after the results.", "values": {"band_gap_eV": 4.75, "gap_type": "between opposite spins", "valence_top_at": "near k = (0.09, 0, −0.31)", "conduction_bottom_at": "Γ", "least_direct_gap_eV": 5.1, "least_direct_gap_at": "Γ", "band_gap_with_spin_orbit_eV": 4.74, "sizes_of_the_largest_moments_within_atomic_spheres_μB": {"Ni": 1.73}}, "structure": {"cell": {"a": 18.934, "b": 5.855, "c": 5.199, "beta": 90.23}, "sites": [["Zn", "8f", 0.2194, 0.155, 0.2641], ["Ni", "4e", 0, 0.1402, 0.25], ["Ta", "8f", 0.1134, 0.339, 0.7611], ["O", "8f", 0.058, 0.121, 0.914], ["O", "8f", 0.068, 0.3843, 0.4229], ["O", "8f", 0.1785, 0.3992, 0.06], ["O", "8f", 0.1926, 0.1456, 0.634]], "relaxed_in": "r²SCAN+U (U = 2.4 eV on Ni)", "starting_structure": "a calculated one from the Materials Project"}, "ground_state": {"method": "r²SCAN+U", "program": "dft", "energy_above_hull_meV_per_atom": 9, "band_gap_eV": 3.64, "band_gap_with_spin_orbit_eV": 3.63, "magnetic_order": "ferromagnetic", "kind_of_order_is_decided_in_this_method": false}, "notes_on_the_results": {"notes": ["The valence top is in the majority spin, and the conduction bottom in the other.", "The gap with spin–orbit coupling is HSE06's, less the 0.01 eV that the coupling takes from the gap in r²SCAN+U on this structure.", "The remaining notes are on the crystal's structure and ground state.", "The magnetic order is undecided, since the lowest states are too close to rank with confidence.", "The gap depends on the order: in r²SCAN+U and on the same k-points, another state, with opposed spins and no net moment, has a gap that is 0.17 eV wider."]}, "run_times": {"this_property": ["HSE06 single point with band energies (26 atoms, 25 k-points, bands at 6 k-points, spin-polarised): 83 s on 16 vCPUs (AMD EPYC)."]}}